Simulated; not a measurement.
{"formula": "SnNb2O6", "space_group": "C2/c", "property": "point defect", "of": {"defect": "Nb on Sn's site"}, "method": {"name": "HSE06 supercell at one k-point, with the atoms held where r²SCAN left them after a search in PBEsol, and corrected for its size", "program": "VASP 6.6.1, with our DFT code for the band gap and the permittivities, and pydefect 0.10.1 for the correction", "known_error": "This sort of defect wasn't checked systematically, but donors' levels deeper than 0.1 eV were 0.3 eV from measured ones on average, and anion vacancies' 0.5 eV."}, "notes": ["Charges from +3 to +1 were calculated, in a supercell of 72 atoms whose images lie 10.4 Å apart. There, at one mean-value k-point, away from Γ, VASP relaxed eight defect structures with PBEsol, and then, with r²SCAN, the best at each charge that the defect held. A relaxation stops, often at its first step in the second functional, once it is predicted to gain under 4 meV more in the first or 8 meV in the second, and that gain is counted. One that runs out of steps may have up to 50 meV left. The size correction (after Kumagai and Oba) uses a static permittivity of 20 to over 200 by axis.", "VASP then ran HSE06 on three of the defect's structures and on the perfect cell, with the atoms held. Those are the states that were stable in r²SCAN or might become so, and the hybrid hasn't tested any other charge. The valence-band top is the perfect cell's highest level, moved by r²SCAN's step from its k-point to the true top, and the gap of 2.5 eV is HSE06's by our DFT code. These values leave out spin–orbit coupling, which hardly changes the ground state's gap.", "Where Nb has a partly filled d or f shell, its levels are less sure, since its structures and spins are r²SCAN's, and a hybrid too can misplace such a shell.", "Each charge's spin was chosen in PBEsol, at a k-point that splits degenerate levels, so a higher one may be the true one. Places off the site weren't searched at a charge of +3, and so small an ion may lie lower at one. Only the nearest neighbours are listed, so longer bonds may be left out.", "In such a compound of Nb, HSE06's gap may be too wide as well as too narrow, and the levels' depths err with it.", "The remaining notes are on the crystal's structure and ground state.", "The gap in r²SCAN is typically 20 to 30% too narrow, by our tests."], "caution": "Some of these results are doubtful; see the notes after them.", "structure": {"cell": {"a": 17.168, "b": 4.892, "c": 5.586, "beta": 91.4}, "sites": [["Sn", "4e", 0, 0.2273, 0.25], ["Nb", "8f", 0.1699, 0.2407, 0.6749], ["O", "8f", 0.0729, 0.0804, 0.5931], ["O", "8f", 0.1435, 0.4605, 0.9267], ["O", "8f", 0.2192, 0.0607, 0.3508]], "relaxed_in": "r²SCAN", "starting_structure": "a measured one from the Crystallography Open Database"}, "values": {"host_band_gap_eV": 2.5, "stable_charges": [3, 2, 1, 0], "further_charges_may_be_stable": true, "transition_levels": [{"charges": "+3/+2", "above_valence_band_eV": 1.09, "below_conduction_band_eV": 1.41}, {"charges": "+2/+1", "above_valence_band_eV": 1.72, "below_conduction_band_eV": 0.78}, {"charges": "+1/0", "above_valence_band_eV": null, "below_conduction_band_eV": null}]}, "ground_state": {"method": "r²SCAN", "program": "our DFT code", "energy_above_hull_meV_per_atom": 0, "magnetic_order": "none"}, "notes_on_the_results": {"notes": ["As the Fermi level rises through the gap, the defect's charge goes from +3 to +2, then +1, then 0. (+3/+2) lies 1.09 eV above the valence-band top and 1.41 eV below the conduction-band bottom. (+2/+1) lies 1.72 eV above the valence-band top and 0.78 eV below the conduction-band bottom. (+1/0) isn't settled: at a charge of 0, a further electron may well be held like the one before it, but this method can't show by how much. It isn't known whether the defect can turn negative.", "Counting from the valence-band top, the study from r²SCAN's energies, in the same gap, has (+3/+2) at 1.16 eV; (+2/+1) at 1.76 eV; (+1/0) not settled.", "At a charge of +3, it has 4 O at 1.82 to 2.07 Å, where Sn had 4 O at 2.16 to 2.37 Å, and lies 0.4 Å off the site. At a charge of +2, with one unpaired electron and 87% of the atoms' spin on one Nb, it has 4 O at 1.87 to 2.29 Å, where Sn had 4 O at 2.16 to 2.37 Å, and lies 0.4 Å off the site. At a charge of +1, with two unpaired electrons and 73% of the atoms' spin on one Nb, it has 4 O at 1.92 to 2.12 Å, where Sn had 4 O at 2.16 to 2.37 Å, and lies 0.4 Å off the site.", "At a charge of +3, HSE06 leaves a force of 1.1 eV/Å, net of any in the perfect cell, on an atom, so that state might gain up to some tenths of an eV by relaxing."]}, "run_times": {"this_property": ["Our DFT code, r²SCAN single point (18 atoms, 36 k-points): 10 s on 4 vCPUs (Intel Xeon Platinum 8488C).", "Our DFT code, HSE06 single point with band energies (18 atoms, 36 k-points, bands at 3 k-points): 58 s on 16 vCPUs (AMD EPYC).", "Our DFT code, r²SCAN single point with band energies (18 atoms, 100 k-points, bands at 4 k-points): 18 s on 4 vCPUs (AMD EPYC 9R45).", "Our DFT code, r²SCAN DFPT Γ-point phonons, permittivity and Born charges with their ground state (18 atoms, 72 k-points, 72-point k-mesh for the density and further k-points of its own for the field's response): 53 s on 16 vCPUs (Intel Xeon).", "Our DFT code, r²SCAN DFPT Γ-point phonons with their ground state (18 atoms, 270 k-points): 3.0 min on 16 vCPUs (Intel Xeon).", "pydefect, finite-size charge corrections, 14 runs: 2 to 4 s each on 4 vCPUs, summing to 36 s.", "Its runs, timed or not, include those on the perfect crystal, and the semilocal search for the defect's structures."]}}